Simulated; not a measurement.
{"formula": "NiCu4Zn4", "space_group": "I4/mmm", "property": "orbital make-up of the electronic states", "method": {"name": "r²SCAN, with Löwdin's projections of the states", "program": "our DFT code", "known_error": "In our tests on 61 crystals, our DFT code and VASP agreed within 0.05 eV on a centre and 1 point on a share nine times in ten, but another choice of orbitals often changes a share by 10 to 60% of itself, and typically moves a centre by 0.1 eV, or by 0.3 for an early metal's d and 0.7 for a metal's p."}, "notes": ["Our DFT code projects the states on free atoms' orbitals, made orthogonal by Löwdin's method, and our own script averages over energy, so counts and shares are approximate.", "A shell's centre is the mean energy of the middle 80% of its filled states, over all its element's atoms, and its marks are the means around their 10% and 90% points. Its count includes its share of the bonds, so a formally empty shell has one too.", "In our tests against measurement (in arXiv:1505.05245 and arXiv:2007.11150), r²SCAN put the d states of Zn and Cd 1.6 to 3.2 eV too high.", "Energies are from the Fermi level, and states are counted down to −12 eV, or −17 for Zn 3d. A shell may have gaps between its marks, so its centre is a mean and needn't be a level. Weight in a distant band can pull a mark far out, and the centre too.", "Densities of states are of both spins, and are converged to about 5%, except beside narrow peaks and in dips. Those at the Fermi level are averaged over about 0.1 eV, so beside a steep edge they take in its tail."], "caution": "Some of these results are doubtful; see the notes after them.", "values": {"filled_shells": {"Ni 3d": {"electrons_per_atom": 9.1, "centre_eV": -1.66, "lower_mark_eV": -3.3, "upper_mark_eV": -0.8}, "Cu 3d": {"electrons_per_atom": 9.8, "centre_eV": -3.3, "lower_mark_eV": -4.5, "upper_mark_eV": -2.2}, "Zn 3d": {"electrons_per_atom": 10.0, "centre_eV": -7.81, "lower_mark_eV": -8.3, "upper_mark_eV": -7.1}}, "states_at_the_fermi_level_per_eV_per_atom": 0.34, "mean_states_per_eV_per_atom_in_ranges_from_the_fermi_level": {"−1.5 to 0 eV": 0.58, "−0.3 to 0 eV": 0.4, "0 to 0.3 eV": 0.31, "0 to 1.5 eV": 0.26}, "shares_at_the_fermi_level_percent": {"Ni 3d": 22, "Cu 3d": 12, "Zn 3d": 1, "the rest": 65}, "states_at_the_fermi_level_per_eV_per_atom_of_its_element": {"Ni 3d": 0.67, "Cu 3d": 0.094, "Zn 3d": 0.008}}, "structure": {"cell": {"a": 7.814, "c": 3.582}, "sites": [["Ni", "2a", 0, 0, 0], ["Cu", "8i", 0.3349, 0, 0], ["Zn", "8h", 0.3353, 0.3353, 0]], "relaxed_in": "r²SCAN", "starting_structure": "a calculated one from the Alexandria database"}, "ground_state": {"method": "r²SCAN", "program": "our DFT code", "energy_above_hull_meV_per_atom": 30, "magnetic_order": "none"}, "notes_on_the_results": {"notes": ["Within 1.5 eV of the Fermi level the density of states, per eV and atom and averaged over about 0.1 eV, is highest (1.86) at −1.45 eV. It stays above half of that from −1.83 to −1.32 eV, which reaches beyond those 1.5 eV. Within 1.5 eV of the Fermi level it is lowest (0.20) at the upper end of that range.", "The rest of the states lies in shells that aren't named, such as most elements' outer s, or in no orbital, as between the atoms. At the Fermi level it is so large that the named shells are a poor description. Most metals' empty p shells aren't projected on, so their neighbours' counts and shares take in part of that weight."]}, "run_times": {"this_property": ["Our DFT code, r²SCAN single point with density of states (9 atoms, 11×11×11 k-mesh, 20×20×20 k-mesh for the density of states): 32 s on 16 vCPUs (AMD EPYC)."]}}